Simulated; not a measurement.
{"formula": "Ni2CoSi", "space_group": "P2_1/m", "property": "magnetic ordering temperature, exchange couplings and magnons", "method": {"name": "r²SCAN linear response, with a classical Monte Carlo", "program": "The DFT code and UppASD 6.0.2"}, "notes": ["The spins are turned slightly, with all the electrons free to relax, and the energy is mapped on E = −Σ J e·e over pairs of unit vectors, so a positive J favours parallel spins.", "The model leaves out anisotropy, which can hold a collinear order against a small gain.", "The Curie–Weiss temperature is much rougher than an ordering temperature, and can have the wrong sign where couplings compete.", "A coupling's neighbours are the number of such pairs that an atom of its first site has, on average.", "An element's sites are numbered as they come in the structure.", "The remaining notes are on the crystal's structure and ground state.", "r²SCAN puts the magnetic metals Cr, Fe and Co too low in energy beside many of their compounds, so one that has been made can seem unstable, most of all where that element is among its competing phases.", "A non-collinear magnetic order, of which none was calculated, may be lower.", "r²SCAN can give a metal moments that are too large, or that the real one lacks, and can choose the wrong order."], "caution": "Some of these results are doubtful; see the notes after them.", "values": {"curie_temperature_K": null, "mean_field_temperature_K": null, "curie_weiss_temperature_K": 136, "model_keeps_the_order": false, "magnon_bandwidth_meV": null, "mean_spins_with_what_they_induce_μB": {"Co": 1.77}, "chief_couplings": [{"pair": "Co–Co", "distance_Å": 2.81, "neighbours": 2, "J_meV": 13.3}, {"pair": "Co–Co", "distance_Å": 3.64, "neighbours": 2, "J_meV": 2.8}, {"pair": "Co–Co", "distance_Å": 3.66, "neighbours": 2, "J_meV": -7.1}, {"pair": "Co–Co", "distance_Å": 4.28, "neighbours": 2, "J_meV": 11.8}, {"pair": "Co–Co", "distance_Å": 6.71, "neighbours": 2, "J_meV": -2.7}, {"pair": "Co–Co", "distance_Å": 6.71, "neighbours": 2, "J_meV": 1.2}, {"pair": "Co–Co", "distance_Å": 7.77, "neighbours": 2, "J_meV": 5.8}]}, "structure": {"cell": {"a": 4.864, "b": 3.659, "c": 4.877, "beta": 101.93}, "sites": [["Ni", "2e", 0.1007, 0.25, 0.3309], ["Ni", "2e", 0.6111, 0.25, 0.3866], ["Co", "2e", 0.6715, 0.25, 0.8956], ["Si", "2e", 0.1779, 0.25, 0.8244]], "relaxed_in": "r²SCAN", "starting_structure": "a calculated one from the Alexandria database"}, "ground_state": {"method": "r²SCAN", "program": "dft", "energy_above_hull_meV_per_atom": 108, "magnetic_order": "ferromagnetic", "kind_of_order_is_decided_in_this_method": false}, "notes_on_the_results": {"notes": ["In this calculation it is a metal. The moments on Ni1 (0.23 μB) and Ni2 (0.39 μB) count as induced, and not as spins. Induced moments are by Hirshfeld's partitioning.", "All of one atom's couplings add up to: Co +35.2 meV. The model fades them out between 12 and 24 Å, and each sum is of the faded ones, though the chief couplings are given whole. Couplings that aren't listed change these sums markedly.", "Cooled in UppASD, the model ends in a spiral with a period of about 8.5 Å, 13 meV per spin below this order. That gain is 42.1% of the cooled state's energy. In that state the Co–Co pairs at 2.81 Å that are parallel in this order have a mean cosine of +0.53, and the Co–Co pairs at 3.66 Å that are parallel in this order have a mean cosine of −0.35.", "In a classical Monte Carlo (UppASD) the cooled state orders at 150 K, against 229 K in mean field. Since that state isn't the collinear order that was calculated, neither of its temperatures is given as a value. Couplings from small turns may not hold so far from the calculated order, so they suggest only that turning some spins would lower it.", "The response is on a k-mesh of 1,024 points, with a smearing of 0.1 eV.", "A metal's distant couplings converge slowly. In our test on 142 metals of up to 16 atoms, by the force theorem, a k-mesh 1.5 times as fine, with the couplings faded out by 36 Å, changed the mean-field temperature by a median 1%. It changed those stiffnesses and magnon speeds that we would give as values by a median 3%, and one in ten by over 14%, and it reversed the order's stability against small turns in 9 of the metals.", "The remaining notes are on the crystal's structure and ground state.", "Another structure of this formula, one from Alexandria in space group P4/mmm, lies 38 meV per atom below the crystal.", "The magnetic order is undecided, since the lowest states are too close to rank with confidence."]}, "run_times": {"this_property": ["r²SCAN single point (8 atoms, 168 k-points, spin-polarised, light settings): 16 s on 4 vCPUs (Intel Xeon).", "r²SCAN single point with exchange couplings (8 atoms, 1,024 k-points, spin-polarised): 26 min on 8 vCPUs (Intel Xeon).", "UppASD, classical Heisenberg Monte Carlo temperature scan with the model's ground state (2 spins and 1,336 couplings per cell, supercells of some thousands of spins): 5.7 min on 4 vCPUs (AMD EPYC).", "Together these used 3.8 vCPU-hours."]}}